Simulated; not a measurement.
{"formula": "RuPdAl2", "space_group": "P4/mmm", "property": "orbital make-up of the electronic states", "method": {"name": "r²SCAN, with Löwdin's projections of the states", "program": "our DFT code", "known_error": "In our tests on 61 crystals, our DFT code and VASP agreed within 0.05 eV on a centre and 1 point on a share nine times in ten, but another choice of orbitals often changes a share by 10 to 60% of itself, and typically moves a centre by 0.1 eV, or by 0.3 for an early metal's d and 0.7 for a metal's p."}, "notes": ["Our DFT code projects the states on free atoms' orbitals, made orthogonal by Löwdin's method, and our own script averages over energy, so counts and shares are approximate.", "A shell's centre is the mean energy of the middle 80% of its filled states, over all its element's atoms, and its marks are the means around their 10% and 90% points. Its count includes its share of the bonds, so a formally empty shell has one too.", "Energies are from the Fermi level, and states are counted down to −12 eV, or −17 for Al 3p. A shell may have gaps between its marks, so its centre is a mean and needn't be a level. Weight in a distant band can pull a mark far out, and the centre too.", "Densities of states are of both spins, and are converged to about 5%, except beside narrow peaks and in dips. Those at the Fermi level are averaged over about 0.1 eV, so beside a steep edge they take in its tail.", "The rest of the states lies in shells that aren't named, such as most elements' outer s, or in no orbital, as between the atoms. Most metals' empty p shells aren't projected on, so their neighbours' counts and shares take in part of that weight."], "values": {"filled_shells": {"Ru 4d": {"electrons_per_atom": 7.7, "centre_eV": -2.51, "lower_mark_eV": -5.3, "upper_mark_eV": -0.9}, "Pd 4d": {"electrons_per_atom": 9.3, "centre_eV": -4.03, "lower_mark_eV": -5.9, "upper_mark_eV": -2.2}, "Al 3p": {"electrons_per_atom": 2.0, "centre_eV": -4.22, "lower_mark_eV": -7.7, "upper_mark_eV": -1.2}}, "states_at_the_fermi_level_per_eV_per_atom": 0.19, "mean_states_per_eV_per_atom_in_ranges_from_the_fermi_level": {"−1.5 to 0 eV": 0.53, "−0.3 to 0 eV": 0.21, "0 to 0.3 eV": 0.18, "0 to 1.5 eV": 0.26}, "shares_at_the_fermi_level_percent": {"Al 3p": 39, "Ru 4d": 26, "Pd 4d": 19, "the rest": 16}, "states_at_the_fermi_level_per_eV_per_atom_of_its_element": {"Ru 4d": 0.2, "Pd 4d": 0.15, "Al 3p": 0.15}}, "structure": {"cell": {"a": 3.036, "c": 5.927}, "sites": [["Ru", "1a", 0, 0, 0], ["Pd", "1b", 0, 0, 0.5], ["Al", "2h", 0.5, 0.5, 0.2329]], "relaxed_in": "r²SCAN", "starting_structure": "a calculated one from the Alexandria database"}, "ground_state": {"method": "r²SCAN", "program": "our DFT code", "energy_above_hull_meV_per_atom": 0, "magnetic_order": "none"}, "notes_on_the_results": {"notes": ["Within 1.5 eV of the Fermi level the density of states, per eV and atom and averaged over about 0.1 eV, is highest (0.85) at −1.10 eV. Within 1.5 eV of the Fermi level it is lowest (0.18) at +0.30 eV."]}, "run_times": {"this_property": ["Our DFT code, r²SCAN single point with density of states (4 atoms, 864 k-points, 5,324-point k-mesh for the density of states): 20 s on 4 vCPUs (AMD EPYC)."]}}